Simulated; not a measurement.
{"material": "amorphous Al₈₀Mg₂₀ oxynitride with 9% N", "nominal_atomic_percent": {"Al": 34.19, "Mg": 8.55, "N": 5.15, "O": 52.11}, "how_its_cells_were_made": "The learned potential PET-MAD-S 1.6 cooled 6 melts of about 98 atoms (starting temperature 3100 to 3500 K) at 68 to 77 K/ps, with its pressure corrected to DFT's, to 45% of their starting temperature, and then to 300 K in a few ps. VASP, in r²SCAN+rVV10 without spin, then relaxed each glass's atoms and volume at 0 K. Springs kept the hot anions from pairing. So fast a quench leaves more disorder than a real glass has, and the composition may really crystallise or unmix.", "cell": "Number 6 of 6. One cell's values scatter about the glass's.", "atoms_in_the_cell": {"Al": 33, "Mg": 8, "N": 5, "O": 50}, "structure": {"method": "A learned potential's quench, last relaxed in r²SCAN+rVV10 by our DFT code.", "cubic_cell_side_angstrom": 10.139, "positions_angstrom": {"Al": [[1.66, 8.93, 0.06], [5.42, 1.9, 9.61], [3.31, 0.63, 7.93], [9.57, 0.62, 0.96], [6.82, 9.45, 0.96], [7.49, 2.95, 1.55], [0.64, 0.34, 8.03], [0.64, 6.76, 2.81], [7.88, 8.19, 3.38], [7.27, 9.25, 6.05], [1.35, 2.64, 5.98], [5.63, 1.73, 6.4], [6.27, 4.27, 7.61], [2.56, 5.81, 0.46], [1.56, 9.46, 2.9], [9.09, 7.93, 8.11], [8.12, 5.58, 6.05], [0.02, 3.12, 8.47], [7.99, 5.27, 9.84], [6.63, 1.07, 3.76], [0.05, 8.09, 5.68], [4.63, 4.09, 1.54], [5.28, 9.07, 3.81], [0.81, 5.72, 7.44], [0.64, 1.72, 3.45], [3.66, 1.92, 3.94], [7.48, 5.55, 2.89], [4.79, 6.31, 3.22], [5.12, 7.0, 6.19], [9.42, 7.75, 0.68], [4.15, 4.21, 5.55], [2.8, 7.42, 8.24], [2.32, 6.73, 4.88]], "Mg": [[2.15, 4.28, 2.93], [7.72, 0.86, 8.48], [8.35, 3.14, 4.93], [3.04, 3.65, 8.72], [2.38, 1.79, 0.73], [4.06, 8.53, 1.2], [0.07, 3.9, 0.85], [6.07, 7.14, 8.99]], "N": [[4.09, 6.0, 4.98], [3.7, 1.7, 9.31], [6.87, 9.61, 2.84], [9.45, 6.62, 6.79], [1.21, 8.11, 4.19]], "O": [[7.76, 3.93, 6.64], [2.37, 9.28, 8.41], [2.71, 3.23, 4.99], [0.7, 0.34, 9.9], [8.77, 2.14, 0.71], [5.79, 8.13, 0.51], [0.29, 7.95, 9.33], [0.86, 3.95, 7.06], [6.5, 0.59, 9.99], [0.82, 8.2, 1.6], [5.9, 2.96, 0.82], [2.91, 7.54, 10.14], [4.49, 4.14, 7.25], [3.77, 4.56, 0.08], [10.08, 9.2, 7.05], [5.19, 2.83, 5.05], [1.81, 1.37, 7.12], [2.16, 0.86, 3.86], [4.48, 0.53, 6.7], [0.99, 5.61, 1.37], [8.91, 7.05, 2.4], [7.53, 2.43, 3.23], [6.29, 2.33, 8.0], [7.04, 0.86, 5.56], [9.34, 4.48, 9.15], [10.13, 0.33, 2.61], [8.2, 7.0, 9.65], [4.49, 7.37, 7.78], [9.45, 1.58, 8.01], [4.14, 8.03, 3.07], [8.56, 9.33, 0.67], [3.47, 5.65, 2.18], [7.59, 9.0, 7.76], [2.01, 5.76, 8.75], [8.3, 5.07, 4.36], [1.3, 3.06, 9.65], [0.96, 2.88, 2.24], [6.44, 5.11, 9.13], [6.54, 6.1, 6.66], [3.64, 2.89, 2.45], [10.12, 2.31, 4.94], [5.75, 8.52, 5.44], [5.81, 4.87, 2.64], [6.56, 7.0, 3.44], [2.62, 9.87, 1.41], [8.14, 4.65, 1.41], [4.88, 0.66, 3.78], [1.26, 5.58, 4.05], [8.52, 8.53, 4.98], [1.92, 6.97, 6.61]]}}, "density": {"method": "The volume that VASP's r²SCAN+rVV10 gave after the learned potential's quench.", "known_error": "It was 4% from the measured density (root mean square) in 45 oxide glasses and dense films.", "g_per_cm3": 3.11}, "thermal_conductivity": {"method": "Calculated by the harmonic theory of Allen and Feldman, in r²SCAN+rVV10 without spin, by our plane-wave PAW DFT code. That relaxed the cell's atoms again at its volume, to 0.003 eV/Å, and found its force constants by perturbation theory, at 500 eV and Γ. They were interpolated to 4×4×4 wavevectors, with the long-ranged forces of the Born charges. A mode's diffusivity sums its couplings to the others by the heat flux, and we gave that sum's delta function a Gaussian's standard deviation of 1.6 meV, which is four spacings of the lower half of the modes. The modes have Bose–Einstein statistics, and the structure is frozen at every temperature. Anharmonicity, the long free paths of sound waves, any electrons' heat and a film's interfaces are left out.", "known_error": "It usually reads low, and it failed its check on films. For about 55 bulk oxide glasses at room temperature, it gave a median 0.8 of the measured value, and 0.65 to 1.1 for eight in ten. About a quarter of those were measured as diffusivities, which we multiplied by our own heat capacities. For 19 oxide and nitride films the median was 0.8 too, but that range was 0.5 to 1.6, and it predicted the changes between one laboratory's films no better than assuming none. In–Zn and In–Ga–Zn oxides read 0.45 to 0.75, and no oxide of Hf or Zr could be checked. Other temperatures are nearly unchecked, and the cold values can be much lower still, as Si₃N₄'s was at 100 K.", "cautions": ["Some of these results are doubtful; see the notes after them."], "at_300_k_w_per_m_k": 1.47, "along_x_y_and_z_at_300_k_w_per_m_k": [1.42, 1.53, 1.47], "by_temperature_w_per_m_k": {"100 K": 0.561, "150 K": 0.893, "200 K": 1.15, "250 K": 1.34, "300 K": 1.47, "400 K": 1.65, "500 K": 1.75, "600 K": 1.81}, "notes_on_the_results": {"cautions": ["In this cell, halving or doubling the Gaussian changes the value at 100 K by 11%."]}}, "dielectric_response": {"method": "Perturbation theory in r²SCAN+rVV10 by our DFT code, on a shifted 2×2×2 mesh, with the ions' part from the harmonic modes at Γ. One soft mode can dominate that part in a cell.", "known_error": "These weren't themselves checked against measurements. In 356 oxide cells both constants were a median 2% above those of a method in VASP, whose static constant erred by about 25% against measured oxides. That one was 1.6 to 1.8 times too high for five of nine films with much La or Zr, and only 0.4 to 0.6 of the four highest measured constants, those of Nb₂O₅, SrTa₂O₆, LaLuO₃ and a bismuth borate.", "electronic_dielectric_constant": 2.94, "static_dielectric_constant": 9.53, "mean_born_charges_e": {"Al": 2.67, "Mg": 2.04, "N": -2.11, "O": -1.88}}, "run_times": ["r²SCAN+rVV10 relaxation, perturbation theory with a field and Allen–Feldman sums in our DFT code (96 atoms): 326 s on 16 vCPUs (AMD EPYC)."]}